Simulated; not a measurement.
{"formula": "SnF4", "space_group": "I4/mmm", "property": "point defect", "of": {"defect": "Ni on Sn's site"}, "method": {"name": "HSE06 supercell at one k-point, with the atoms held where r²SCAN+rVV10 left them after a search in PBEsol, and corrected for its size", "program": "VASP 6.6.1, with our DFT code for the band gap and the permittivities, and pydefect 0.10.1 for the correction", "known_error": "Twelve levels of V to Ni in five semiconductors, none an oxide or halide, lay 0.2 eV too near the valence band on average and up to 0.75."}, "notes": ["Charges from +2 to −4 were calculated, in a supercell of 80 atoms whose images lie 11.2 Å apart. There, at one mean-value k-point, away from Γ, VASP relaxed 33 defect structures with PBEsol, and then, with r²SCAN+rVV10, the best at each charge that the defect held. A relaxation stops, often at its first step in the second functional, once it is predicted to gain under 4 meV more in the first or 8 meV in the second, and that gain is counted. One that runs out of steps may have up to 50 meV left. The size correction (after Kumagai and Oba) uses a static permittivity of 4.0 to 10.5 by axis.", "Only the nearest neighbours are listed, so longer bonds may be left out.", "The remaining notes are on the crystal's structure and ground state.", "The gap of a halide in r²SCAN+rVV10 is typically 25 to 35% too narrow, by our tests."], "caution": "Some of these results are doubtful; see the notes after them.", "values": {"host_band_gap_eV": 5.67, "stable_charges": [0, -1, -2], "transition_levels": [{"charges": "0/-1", "above_valence_band_eV": 1.44, "below_conduction_band_eV": 4.23}, {"charges": "-1/-2", "above_valence_band_eV": 4.49, "below_conduction_band_eV": 1.18}]}, "structure": {"cell": {"a": 4.062, "c": 7.67}, "sites": [["Sn", "2a", 0, 0, 0], ["F", "4c", 0, 0.5, 0], ["F", "4e", 0, 0, 0.2462]], "relaxed_in": "r²SCAN+rVV10", "starting_structure": "a measured one from the Crystallography Open Database"}, "ground_state": {"method": "r²SCAN+rVV10", "program": "our DFT code", "energy_above_hull_meV_per_atom": 0, "magnetic_order": "none"}, "notes_on_the_results": {"notes": ["VASP then ran HSE06 on three of the defect's structures and on the perfect cell, with the atoms held. Those are the states that were stable in r²SCAN or might become so, with any other spin that lay lowest in PBEsol but that neither of the two could hold, and the hybrid hasn't tested any other charge. The valence-band top is the perfect cell's highest level, moved by r²SCAN's step from its k-point to the true top, and the gap of 5.7 eV is HSE06's by our DFT code. These values leave out spin–orbit coupling, which hardly changes the ground state's gap.", "As the Fermi level rises through the gap, the defect's charge goes from 0 to −1, then −2. (0/−1) lies 1.44 eV above the valence-band top and 4.23 eV below the conduction-band bottom. (−1/−2) lies 4.49 eV above the valence-band top and 1.18 eV below the conduction-band bottom. No positive state was found to be stable in the gap.", "Counting from the valence-band top, the study from r²SCAN+rVV10's energies, in the same gap, has (0/−1) at 2.23 eV; (−1/−2) at 4.90 eV.", "At a charge of −2, with two unpaired electrons and 91% of the atoms' spin on one Ni, it has 6 F at 1.90 to 2.06 Å, where Sn had 6 F at 1.89 to 2.03 Å. At a charge of −1, with one unpaired electron and 82% of the atoms' spin on one Ni, it has 6 F at 1.76 to 1.98 Å, where Sn had 6 F at 1.89 to 2.03 Å. At a charge of 0, with two unpaired electrons and 71% of the atoms' spin on one Ni, it has 6 F at 1.71 to 1.94 Å, where Sn had 6 F at 1.89 to 2.03 Å.", "At a charge of 0 at least one starting structure didn't settle, or rearranged the whole cell, and is left out. Where Ni has a partly filled d or f shell, its levels are less sure, since its structures and spins come from semilocal functionals, and a hybrid too can misplace such a shell.", "In r²SCAN another spin lay about as low at a charge of 0 and −1. The hybrid may not have been run with that spin, so such a charge may be more stable than it seems here.", "HSE06 often makes so wide a gap too narrow, by a few tenths of an eV or, in the widest, by over 2 eV, so levels may lie further from one edge or both than is given, and one just inside the true gap may be missed.", "The remaining notes are on the crystal's structure and ground state.", "Learned potentials relaxed some other structures of this formula and put them higher, and DFT didn't calculate them, so one may still be lower."]}, "run_times": {"this_property": ["Our DFT code, r²SCAN single point, 2 runs (5 atoms): 4 s (128 k-points) and 6 s (600 k-points) on 4 vCPUs (AMD EPYC).", "Our DFT code, r²SCAN single point with band energies, 3 runs (5 atoms): from 4 s (7×7×7 k-mesh, bands at 4 k-points) to 7 s (128 k-points, bands at 90 k-points) on 4 vCPUs (AMD EPYC), summing to 16 s.", "Our DFT code, HSE06 single point with band energies (5 atoms, 75 k-points, bands at 1 k-point): 8 s on 16 vCPUs (AMD EPYC).", "Our DFT code, r²SCAN DFPT Γ-point phonons, permittivity and Born charges with their ground state (5 atoms, 128 k-points, further k-points of its own for the field's response): 15 s on 4 vCPUs (AMD EPYC).", "pydefect, finite-size charge corrections, 36 runs: 2 to 4 s each on 4 vCPUs, summing to 86 s.", "Its runs, timed or not, include those on the perfect crystal, and the semilocal search for the defect's structures."]}}